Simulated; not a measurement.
{"formula": "Zr2Si2SeS", "space_group": "P4mm", "property": "orbital make-up of the electronic states", "method": {"name": "r²SCAN, with Löwdin's projections of the states", "program": "our DFT code", "known_error": "In our tests on 61 crystals, our DFT code and VASP agreed within 0.05 eV on a centre and 1 point on a share nine times in ten, but another choice of orbitals often changes a share by 10 to 60% of itself, and typically moves a centre by 0.1 eV, or by 0.3 for an early metal's d and 0.7 for a metal's p."}, "notes": ["Our DFT code projects the states on free atoms' orbitals, made orthogonal by Löwdin's method, and our own script averages over energy, so counts and shares are approximate.", "A shell's centre is the mean energy of the middle 80% of its filled states, over all its element's atoms, and its marks are the means around their 10% and 90% points. Its count includes its share of the bonds, so a formally empty shell has one too.", "Energies are from the Fermi level, and states are counted down to −17 eV. A shell may have gaps between its marks, so its centre is a mean and needn't be a level. Weight in a distant band can pull a mark far out, and the centre too.", "Densities of states are of both spins, and are converged to about 5%, except beside narrow peaks and in dips. Those at the Fermi level are averaged over about 0.1 eV, so beside a steep edge they take in its tail.", "The rest of the states lies in shells that aren't named, such as most elements' outer s, or in no orbital, as between the atoms. Most metals' empty p shells aren't projected on, so their neighbours' counts and shares take in part of that weight.", "These states are calculated without spin–orbit coupling, which would split Se 4p."], "caution": "Some of these results are doubtful; see the notes after them.", "values": {"filled_shells": {"Zr 4d": {"electrons_per_atom": 3.0, "centre_eV": -3.52, "lower_mark_eV": null, "upper_mark_eV": -1.2}, "Si 3p": {"electrons_per_atom": 2.8, "centre_eV": -3.94, "lower_mark_eV": null, "upper_mark_eV": -1.5}, "Se 4p": {"electrons_per_atom": 4.5, "centre_eV": -4.23, "lower_mark_eV": -6.2, "upper_mark_eV": -2.2}, "S 3p": {"electrons_per_atom": 4.6, "centre_eV": -4.36, "lower_mark_eV": -6.2, "upper_mark_eV": -2.2}}, "states_at_the_fermi_level_per_eV_per_atom": 0.097, "mean_states_per_eV_per_atom_in_ranges_from_the_fermi_level": {"−1.5 to 0 eV": 0.19, "−0.3 to 0 eV": 0.11, "0 to 0.3 eV": 0.15, "0 to 1.5 eV": 0.37}, "shares_at_the_fermi_level_percent": {"Zr 4d": 64, "Si 3p": 14, "S 3p": 7, "Se 4p": 6, "the rest": 9}, "states_at_the_fermi_level_per_eV_per_atom_of_its_element": {"Zr 4d": 0.19, "Si 3p": 0.042, "Se 4p": 0.032, "S 3p": 0.04}}, "structure": {"cell": {"a": 3.578, "c": 8.404}, "sites": [["Zr", "1a", 0, 0, 0], ["Zr", "1b", 0.5, 0.5, 0.4836], ["Si", "2c", 0.5, 0, 0.7408], ["Se", "1a", 0, 0, 0.3591], ["S", "1b", 0.5, 0.5, 0.106]], "relaxed_in": "r²SCAN", "starting_structure": "a calculated one from the Open Quantum Materials Database"}, "ground_state": {"method": "r²SCAN", "program": "our DFT code", "energy_above_hull_meV_per_atom": 10, "magnetic_order": "none"}, "notes_on_the_results": {"notes": ["Part of Zr 4d lies far down, among the s bands, which pull its lower mark down to −8.8 eV, so that isn't given as a value.", "Part of Si 3p lies far down, among the s bands, which pull its lower mark down to −9.0 eV, so that isn't given as a value.", "Averaged over about 0.1 eV, the curve that gives the ranges' means has 0.038 at its own Fermi level, so the figures at the Fermi level depend much on how the states are smeared and sampled.", "Within 1.5 eV of the Fermi level the density of states, per eV and atom and averaged over about 0.1 eV, is highest (0.63) at the upper end of that range. Within 1.5 eV of the Fermi level it is lowest (0.038) at the Fermi level."]}, "run_times": {"this_property": ["Our DFT code, r²SCAN single point with density of states (6 atoms, 500 k-points, 2,592-point k-mesh for the density of states): 46 s on 4 vCPUs (AMD EPYC)."]}}